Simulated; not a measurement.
{"formula": "ZnNiSnO(PO4)2", "space_group": "Pnma", "property": "refractive index and optical absorption", "method": {"name": "r²SCAN+U by independent particles, moved to HSE06's gap, without excitons, local fields, phonons or spin–orbit coupling", "program": "dft", "known_error": "We have no test on magnets, and in our tests on 54 other crystals with direct gaps over 1.2 eV, it missed the refractive index measured below the gap by 3% on average."}, "notes": ["In a magnet one shift for all transitions is crude, and those within an ion's own shell, which colour many such crystals, are missing.", "The onsets share the error of HSE06's gap. In our tests on 44 magnetic insulators of 3d metals, HSE06 missed the measured gap, mostly an edge of absorption, by 0.7 eV on average, and was usually too wide.", "The remaining notes are on the crystal's structure and ground state.", "In our tests on oxides of divalent Mn or Ni, the gap in r²SCAN with a U was mostly too narrow, by up to 1.8 eV.", "r²SCAN+U can choose the wrong magnetic order, or give one to a crystal that really has none."], "caution": "The crystal's structure or ground state is in some doubt; see the notes after the results.", "structure": {"cell": {"a": 14.498, "b": 6.316, "c": 7.518}, "sites": [["Zn", "4c", 0.1787, 0.25, 0.0331], ["Ni", "4a", 0, 0, 0], ["Sn", "4c", 0.1184, 0.25, 0.6376], ["P", "4c", 0.3083, 0.25, 0.6263], ["P", "4c", 0.4295, 0.25, 0.1457], ["O", "4c", 0.0006, 0.25, 0.5034], ["O", "4c", 0.0632, 0.25, 0.8789], ["O", "4c", 0.2342, 0.25, 0.4767], ["O", "4c", 0.2482, 0.25, 0.7987], ["O", "4c", 0.4766, 0.25, 0.3272], ["O", "8d", 0.1335, 0.5452, 0.1151], ["O", "8d", 0.1363, 0.5628, 0.6244]], "relaxed_in": "r²SCAN+U (U = 2.4 eV on Ni)", "starting_structure": "a calculated one from the Materials Project"}, "values": {"refractive_index_at_long_wavelengths": 1.7, "electronic_permittivity": 2.9, "refractive_index_at_589_nm": 1.72, "refractive_index_at_589_nm_by_polarisation": {"along a": 1.73, "along b": 1.74, "along c": 1.69}, "birefringence_at_long_wavelengths": 0.043, "birefringence_at_589_nm": 0.046, "abbe_number": 54, "onset_of_direct_absorption_at_1_per_μm_eV": 5.73, "onset_above_band_gap_eV": 1.43, "onset_of_direct_absorption_at_10_per_μm_eV": 6.31, "direct_absorption_at_589_nm_per_μm": 0, "efficiency_of_an_ideal_solar_cell_0.5_μm_thick_by_direct_absorption_percent": 0.0}, "ground_state": {"method": "r²SCAN+U", "program": "dft", "energy_above_hull_meV_per_atom": 68, "magnetic_order": "ferromagnetic", "kind_of_order_is_decided_in_this_method": false}, "notes_on_the_results": {"notes": ["Every transition is moved up by 1.13 eV, which makes the least direct gap 4.30 eV, as in HSE06. That is also its band gap.", "The transition across r²SCAN+U's least direct gap, at Γ, is forbidden or nearly so: its Kane energy 2|p|²/m is under 0.01 eV. The first transition at that point whose mean Kane energy is 1 eV or more lies 1.86 eV higher.", "Direct absorption that is under 1 per μm, but can still matter in a thick piece, begins at the least direct gap of 4.30 eV.", "Some polarisation reaches 1 per μm at 5.65 eV, and at 5.79 eV all of them do, a spread of 0.14 eV. By axis, it is first reached at 5.65 eV along a, 5.79 eV along b and 5.78 eV along c.", "Up to 11 eV, the mean ε₂, smoothed by 0.1 eV, has a peak of 1.9 at 7.2 eV.", "The remaining notes are on the crystal's structure and ground state.", "The magnetic order is undecided, since the lowest states are too close to rank with confidence."]}, "run_times": {"this_property": ["HSE06 single point with band energies (56 atoms, 8 k-points, bands at 4 k-points, spin-polarised): 74 s on 32 vCPUs (Intel Xeon).", "r²SCAN+U single point with independent-particle optics (56 atoms, 60 k-points, 30-point k-mesh for the optics, 394 bands, k·p interpolation between the k-points, spin-polarised): 2.0 min on 16 vCPUs (AMD EPYC).", "r²SCAN+U single point with independent-particle optics (56 atoms, 60 k-points, 1 k-point for the optics, 104 empty bands, spin-polarised): 3.3 min on 16 vCPUs (Intel Xeon).", "Together these used 2.1 vCPU-hours."]}}